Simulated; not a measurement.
{"series": "H2O2* → OOH* + H* on Ir(111)", "what_changes": "the layer that covers the face", "about": "These values are gathered from the members' own records, and the series may have further members that aren't given here. A pair of members is compared in the methods that have both. The methods disagree on it if two put it in opposite orders, each by more than any stated margin, and it's otherwise too close to tell if one is within that margin. Signs are counted likewise. A percentage is null where the mean size is within the margin. Agreement between methods doesn't show that they're right.", "quantities": [{"quantity": "the top above the free molecule, in eV", "methods_and_checks": ["Plane-wave PAW DFT. rev-vdW-DF2 made the structures and vibrations, from starts that learned potentials proposed, and r²SCAN+rVV10, optB88-vdW and RPBE are single points on those structures. optB88-vdW is close kin to rev-vdW-DF2, so their agreement shows little. RPBE has no dispersion, so it binds large fragments too weakly, to the slab and to each other. A star marks what is adsorbed. Energies are electronic, with no zero-point energy unless they say so. PET-MAD ran with D3 dispersion. A covered cell keeps its whole layer, and no barrier to getting through that is counted. Against 15 barriers of small molecules on Ru, Rh, Ir and NiAl, derived from measurements (three are those of functionals that match molecular beams, one of them RPBE), the mean absolute error was 0.41 eV (46% of the mean size) in rev-vdW-DF2, 0.50 (55%) in r²SCAN+rVV10, 0.35 (39%) in optB88-vdW and 0.16 (18%) in RPBE. On average rev-vdW-DF2 put the 7 from the gas 0.56 eV (77%) too low, the 5 splittings on the surface 0.29 eV (31%) too low and the 3 recombinations 0.28 eV (22%) too high. In rev-vdW-DF2, 29 differences between them of over 0.2 eV (0.87 on average) were 58% off, and 86% had the right sign. So rev-vdW-DF2 missed our pass mark (0.2 eV and 25%, with differences under 50% off and 85% right in sign). RPBE met it. Trends between faces are barely tested. No measured case had a halogen, a precursor or a large ligand, or was on Mo or a silicide. That check is of clean faces. Among spectators only two values were checked, water's binding among O on Ru and CO's barrier to burning among O on Rh (with 0.44 of a layer, against the measured 0.5), and the mean absolute error was 0.18 eV (20% of the mean size) in rev-vdW-DF2, 0.33 (37%) in r²SCAN+rVV10, 0.18 (21%) in optB88-vdW and 0.27 (30%) in RPBE. These are too few for a pass."], "members": [{"member": "none", "rev-vdW-DF2": -0.11, "r²SCAN+rVV10": -0.22, "optB88-vdW": -0.09, "RPBE": 0.55}, {"member": "(Cp)*, 3 in the cell, or 1.9 a nm² (Cp is cyclopentadienyl, C5H5)", "note": "Its own record lists doubts. ", "rev-vdW-DF2": -0.29, "r²SCAN+rVV10": -0.4, "optB88-vdW": -0.29, "RPBE": 0.47}, {"member": "(EtCp)*, 3 in the cell, or 1.9 a nm² (EtCp is ethylcyclopentadienyl, C7H9)", "note": "Its own record lists doubts.", "rev-vdW-DF2": -0.35, "r²SCAN+rVV10": -0.48, "optB88-vdW": -0.37, "RPBE": 0.65}, {"member": "(MeCp)*, 3 in the cell, or 1.9 a nm² (MeCp is methylcyclopentadienyl, C6H7)", "note": "Its own record lists doubts.", "rev-vdW-DF2": -0.29, "r²SCAN+rVV10": -0.39, "optB88-vdW": -0.3, "RPBE": 0.5}, {"member": "hfac*, 3 in the cell, or 1.9 a nm² (hfac is hexafluoroacetylacetonate, C5HO2F6)", "note": "On the lowest proposed path DFT couldn't converge this step's saddle, so the barrier is only an estimate, which may be too high or too low. Its own record lists doubts.", "rev-vdW-DF2": -0.23, "r²SCAN+rVV10": -0.45, "optB88-vdW": -0.22, "RPBE": 0.81}, {"member": "Me-amd*, 4 in the cell, or 2.5 a nm² (Me-amd is N,N'-dimethylacetamidinate, C4H9N2)", "note": "Its own record lists doubts.", "rev-vdW-DF2": -0.45, "r²SCAN+rVV10": -0.53, "optB88-vdW": -0.47, "RPBE": 0.27}, {"member": "CH2CHCH2*, 3 in the cell, or 2.9 a nm²", "note": "Its own record lists doubts.", "rev-vdW-DF2": -0.15, "r²SCAN+rVV10": -0.24, "optB88-vdW": -0.05, "RPBE": 1.07}, {"member": "PF3*, 3 in the cell, or 2.9 a nm²", "note": "Its own record lists doubts.", "rev-vdW-DF2": -0.06, "r²SCAN+rVV10": -0.19, "optB88-vdW": -0.05, "RPBE": 0.72}, {"member": "acac*, 5 in the cell, or 3.1 a nm² (acac is acetylacetonate, C5H7O2)", "note": "Its own record lists doubts. ", "rev-vdW-DF2": 0.04, "r²SCAN+rVV10": -0.14, "optB88-vdW": 0.02, "RPBE": 1.17}, {"member": "CO*, 8 in the cell, or 7.8 a nm²", "note": "Its own record lists doubts. ", "rev-vdW-DF2": 0.18, "r²SCAN+rVV10": 0.02, "optB88-vdW": 0.18, "RPBE": 1.21}, {"member": "Cl*, 8 in the cell, or 7.8 a nm²", "note": "Its own record lists doubts. ", "rev-vdW-DF2": 0.38, "r²SCAN+rVV10": 0.3, "optB88-vdW": 0.35, "RPBE": 1.33}, {"member": "O*, 10 in the cell, or 9.7 a nm²", "note": "Its own record lists doubts. ", "rev-vdW-DF2": 0.47, "r²SCAN+rVV10": 0.31, "optB88-vdW": 0.49, "RPBE": 1.28}], "agreement": {"margin": 0.05, "all methods but RPBE": {"on_each_member's_sign": {"agree": 8, "disagree": 0, "too_close_to_tell": 4}, "on_each_pair's_order": {"agree": 56, "disagree": 1, "too_close_to_tell": 9}}, "all methods": {"on_each_member's_sign": {"agree": 2, "disagree": 9, "too_close_to_tell": 1}, "on_each_pair's_order": {"agree": 49, "disagree": 7, "too_close_to_tell": 10}}, "r²SCAN+rVV10 against rev-vdW-DF2": {"on_each_member's_sign": {"agree": 10, "disagree": 0, "too_close_to_tell": 2}, "on_each_pair's_order": {"agree": 56, "disagree": 1, "too_close_to_tell": 9}, "mean_difference": -0.129, "mean_absolute_difference_as_percent_of_the_mean_size": 51.7, "mean_absolute_difference_in_changes_between_members_as_percent_of_their_mean_size": 14.9}, "optB88-vdW against rev-vdW-DF2": {"on_each_member's_sign": {"agree": 9, "disagree": 0, "too_close_to_tell": 3}, "on_each_pair's_order": {"agree": 62, "disagree": 0, "too_close_to_tell": 4}, "mean_difference": 0.005, "mean_absolute_difference_as_percent_of_the_mean_size": 8.7, "mean_absolute_difference_in_changes_between_members_as_percent_of_their_mean_size": 10.3}, "RPBE against rev-vdW-DF2": {"on_each_member's_sign": {"agree": 3, "disagree": 8, "too_close_to_tell": 1}, "on_each_pair's_order": {"agree": 54, "disagree": 6, "too_close_to_tell": 6}, "mean_difference": 0.908, "mean_absolute_difference_as_percent_of_the_mean_size": 363.0, "mean_absolute_difference_in_changes_between_members_as_percent_of_their_mean_size": 62.4}}}]}